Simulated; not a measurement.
{"subject": "A step of wet etching: the Si–C bond of SiF₃–CH(SiH₃)₂, attacked in water by HF₂⁻, with 3 further water molecules", "context": "The cluster is a free molecule that stands for one site of SiC or SiCO, with no lattice to hold it. The etchant is met in buffered and dilute HF. Clusters and etchants are crossed systematically, so this needn't be a workable etch, and one step's rate isn't a film's etch rate.", "cluster_smiles": "F[Si:1](F)(F)[CH:2]([SiH3])[SiH3]", "etchant_smiles": "[F-:3].F", "numbered_atoms": "1 is the centre, 2 leaves it, and 3 or an atom like it attacks. Protons on N, O, S and halogens are free to move, so the names are of the starting forms.", "total_charge": -1, "method": {"search": "A learned potential (OrbMol-v2), with a correction for the solvent that we fitted to DFT, searched at random for the complexes, intermediates and saddles, with protons passing directly or by way of the other molecules. It kept only paths on which the named etchant breaks the named bond, though a water may bind the centre too, and which leave the cluster's other bonds whole. So an attack by another of the molecules, on another bond or on a capping group may be faster. Most of that search ran on a quicker network that we taught to copy the potential, which then refined the lowest. All structures are closed shells, so no path by way of radicals, or of the solid's own electrons and holes, was searched.", "structures_and_vibrations": "B3LYP-D4 in PySCF, in a C-PCM continuum of water with SMD's radii (but at least 2 Å for metals), then converged the lowest candidates, followed each saddle downhill to both its ends by relaxations in short steps, and gave the vibrations, by differences of its forces. Its basis is def2-SVP on H to F, and def2-TZVP on heavier atoms without the main groups' f functions, with diffuse functions on N, chalcogens and halogens. Every structure, vibration and energy here is from DFT or beyond. ", "energies": "Final energies are single points by PySCF, in the def2-TZVPD basis with density fitting, in SMD's continuum of water at 25 °C, with SMD18's radii for Br and I and at least 2 Å for each metal. Elements past Kr have def2's scalar-relativistic core potentials, and there is no other relativity, no spin–orbit coupling and no counterpoise correction. The second continuum is C-PCM, with 1.2 times the van der Waals radii (1.32 Å for H, and at least 2.4 Å for metals) and no surface tensions. The values in a vacuum are on the same structures. There most ions with two or more negative charges don't bind their last electrons, which only the basis holds in. CCSD(T) is a composite estimate of its basis limit in a vacuum, with ωB97M-V's solvation energy added: Hartree–Fock in quadruple zeta, MP2's correlation extrapolated from triple and quadruple zeta (both by PySCF), and Psi4's DLPNO-CCSD(T) less its local MP2 in triple zeta, with its normal cut-offs, but for a tight one on pairs and looser ones on triples. The bases are jun-cc-pV(n+d)Z for H, B to F and Al to Cl, cc-pwCVnZ for the d block, and aug-cc-pwCVnZ less its highest diffuse shell for the heavier p block, with core potentials from Cu on. The d block's outer cores and the heavier p block's d shells are correlated, and other cores are frozen. On 14 small reactions of ours, the local approximation was 0.014 eV (0.6% of their mean size) from canonical CCSD(T) on average, and at most 0.04 eV (3%), and bound every complex a little too weakly.", "charges_and_bond_orders": "Charges, Wiberg's bond orders (both in intrinsic atomic orbitals) and frontier levels are ωB97M-V's in SMD. Atoms are numbered by their lines in that point's own structure, and angles are in degrees.", "free_energies": "A free energy adds to each method's energy the zero-point and thermal terms of a rigid rotor and harmonic oscillator, with Grimme's free-rotor entropy for soft modes, at 1 mol/L. Each state is the lowest arrangement that was found for it, with no symmetry number or entropy of conformers, so values are for one bond. Changes of conformer and of hydrogen bonds, the moves of protons away from an intermediate's centre or within the reactants' and products' complexes, and a metal's uptake of water are all taken to be fast.", "barriers_and_rates": "The barrier is the largest rise in free energy along the path, from the separate reactants, their complex, or any intermediate that is reached before that rise's top. B3LYP-D4, with estimated thermal terms, judges which minima off the path are so reached. But where such a minimum seemed deep enough to raise the barrier, and its way in lay within about 30 kJ/mol of that top, ωB97M-V at 25 °C settles it for all methods. Every method's barrier is along the path that is lowest by ωB97M-V, which needn't be its own lowest. Rates are Eyring's, with no tunnelling or recrossing. The continuum is that of pure water at 25 °C at every temperature, which is a rough stand-in for a hot or concentrated bath, and its own entropy is counted in the energy. Bringing molecules together costs a gas's entropy here, so a barrier from the separate reactants probably grows too fast with temperature, by roughly 15 kJ/mol in 100 K, and these rates give no reliable activation energy."}, "known_errors": "These calculations missed their check against measurements, in every method. On 31 measured rates of molecules in water, ωB97M-V's barriers are 13 kJ/mol (17%) off on average, which is over a hundredfold in rate. It orders 49 of 53 clearly different pairs of molecules' rates rightly, but its differences are about as far off as the measured ones are large. Against 19 etch rates of Si, Ge and their compounds, each taken as one site's barrier, it's 27 kJ/mol (30%) off, and orders only 16 of 21 clear pairs rightly, so it doesn't predict selectivities. Its 22 activation energies are 30 kJ/mol (51%) too low on average. No molecule tested an oxidation, fluoride's attack on Si, or any bond of Si or Ge but Si–O, and nothing tested HfO₂, ZrO₂, a low-k film or any III–V compound but AlN. In our own tests, three new searches in place of the one, with an earlier and less thorough way of following them up, moved 102 barriers by 4 kJ/mol (6%) on average, 13 of them by over 10, and by at most 26. Converging and vibrating the structures again in a triple-zeta basis on every atom moved 21 smaller cases' barriers by 1.2 kJ/mol (1.4%) on average, and by at most 4. The forces leave out the grid's response. Adding it, on a finer grid, moved 34 structures' free energies by 0.3 kJ/mol on average (0.4% of a typical barrier), and by at most 3.", "separate_reactants": {"about": "The zero of every level is the cluster alone at 1 mol/L, and the etchant together with its waters at 1 mol/L, each in the continuum. The etchant's waters are arranged as in a further search, for forms with fewer hydrogen bonds, whose softer vibrations lower the free energy. ", "cluster": {"centre": "Si2", "centre's_charge": 2.03, "centre's_neighbours": [{"atoms": "Si2–C5", "group": "CH(Si)(Si), which leaves", "length_ang": 1.813, "bond_order": 0.82, "charge": -1.34}, {"atoms": "Si2–F1", "group": "F", "length_ang": 1.596, "bond_order": 0.66, "charge": -0.57, "hydrogen_bonds_accepted": 0, "angle_from_the_leaving_atom": 113}, {"atoms": "Si2–F3", "group": "F", "length_ang": 1.597, "bond_order": 0.66, "charge": -0.57, "hydrogen_bonds_accepted": 0, "angle_from_the_leaving_atom": 114}, {"atoms": "Si2–F4", "group": "F", "length_ang": 1.598, "bond_order": 0.65, "charge": -0.57, "hydrogen_bonds_accepted": 0, "angle_from_the_leaving_atom": 113}], "highest_filled_eV": -11.212, "lowest_empty_eV": 0.813}, "etchant_with_its_waters": {"molecules": "HF₂⁻ + 3 H₂O", "highest_filled_eV": -11.33, "imaginary_modes_counted_as_real_per_cm": ["52i"]}}, "mechanism": "associative: the centre takes a new group, and the bond breaks afterwards", "lowest_path_found": [{"point": "the reactants' complex", "molecules": "Si₃CH₇F₃ + HF₂⁻ + 3 H₂O", "free_energy_at_25_C_kJ_per_mol": {"ωB97M-V": 32.2, "PBE0-D3(BJ)": 34.5, "r²SCAN-D4": 27.2, "LC-ωPBE-D3(BJ)": 37.3, "ωB97M-V in C-PCM": 32.7}, "energy_without_thermal_terms_by_ωB97M-V_kJ_per_mol": -34.6, "centre": "Si2", "centre's_charge": 2.0, "centre's_neighbours": [{"atoms": "Si2–C5", "group": "CH(Si)(Si), which leaves", "length_ang": 1.819, "bond_order": 0.82, "charge": -1.32}, {"atoms": "Si2–F1", "group": "F", "length_ang": 1.609, "bond_order": 0.63, "charge": -0.58, "hydrogen_bonds_accepted": 0, "angle_from_the_leaving_atom": 109}, {"atoms": "Si2–F3", "group": "F", "length_ang": 1.595, "bond_order": 0.66, "charge": -0.56, "hydrogen_bonds_accepted": 0, "angle_from_the_leaving_atom": 116}, {"atoms": "Si2–F4", "group": "F", "length_ang": 1.596, "bond_order": 0.66, "charge": -0.56, "hydrogen_bonds_accepted": 0, "angle_from_the_leaving_atom": 116}]}, {"point": "saddle 1", "what": "Between the two ends of its descents, Si2–F8 forms.", "unstable_mode_per_cm": "128i", "that_mode_mostly_changes": ["Si2–F8"], "free_energy_at_25_C_kJ_per_mol": {"ωB97M-V": 35.7, "PBE0-D3(BJ)": 41.9, "r²SCAN-D4": 34.1, "LC-ωPBE-D3(BJ)": 43.6, "ωB97M-V in C-PCM": 37.8}, "energy_without_thermal_terms_by_ωB97M-V_kJ_per_mol": -38.6, "centre": "Si2", "centre's_charge": 1.97, "centre's_neighbours": [{"atoms": "Si2–C5", "group": "CH(Si)(Si), which leaves", "length_ang": 1.829, "bond_order": 0.8, "charge": -1.31}, {"atoms": "Si2–F1", "group": "F", "length_ang": 1.602, "bond_order": 0.65, "charge": -0.57, "hydrogen_bonds_accepted": 0, "angle_from_the_leaving_atom": 120}, {"atoms": "Si2–F3", "group": "F", "length_ang": 1.603, "bond_order": 0.65, "charge": -0.57, "hydrogen_bonds_accepted": 0, "angle_from_the_leaving_atom": 119}, {"atoms": "Si2–F4", "group": "F", "length_ang": 1.63, "bond_order": 0.6, "charge": -0.6, "hydrogen_bonds_accepted": 0, "angle_from_the_leaving_atom": 104}, {"atoms": "Si2–F8", "group": "F", "length_ang": 2.389, "bond_order": 0.15, "charge": -0.6, "hydrogen_bonds_accepted": 3, "angle_from_the_leaving_atom": 84}]}, {"point": "intermediate 1", "what": "an adduct", "molecules": "Si₃CH₇F₄⁻ + HF + 3 H₂O", "free_energy_at_25_C_kJ_per_mol": {"ωB97M-V": -1.0, "PBE0-D3(BJ)": 2.3, "r²SCAN-D4": -6.2, "LC-ωPBE-D3(BJ)": 3.8, "ωB97M-V in C-PCM": -1.5}, "energy_without_thermal_terms_by_ωB97M-V_kJ_per_mol": -79.6, "centre": "Si2", "centre's_charge": 1.96, "centre's_neighbours": [{"atoms": "Si2–C5", "group": "CH(Si)(Si), which leaves", "length_ang": 1.869, "bond_order": 0.73, "charge": -1.3}, {"atoms": "Si2–F1", "group": "F", "length_ang": 1.642, "bond_order": 0.6, "charge": -0.6, "hydrogen_bonds_accepted": 0, "angle_from_the_leaving_atom": 121}, {"atoms": "Si2–F3", "group": "F", "length_ang": 1.646, "bond_order": 0.59, "charge": -0.6, "hydrogen_bonds_accepted": 0, "angle_from_the_leaving_atom": 121}, {"atoms": "Si2–F4", "group": "F", "length_ang": 1.708, "bond_order": 0.5, "charge": -0.64, "hydrogen_bonds_accepted": 0, "angle_from_the_leaving_atom": 94}, {"atoms": "Si2–F8", "group": "F", "length_ang": 1.741, "bond_order": 0.47, "charge": -0.62, "hydrogen_bonds_accepted": 1, "angle_from_the_leaving_atom": 93}], "imaginary_modes_counted_as_real_per_cm": ["13i"]}, {"point": "saddle 2", "what": "Between the two ends of its descents, Si2–F8 forms and H23 moves from F8 to O10.", "unstable_mode_per_cm": "172i", "that_mode_mostly_changes": ["Si2–F8", "O10–H23", "F8–H23"], "free_energy_at_25_C_kJ_per_mol": {"ωB97M-V": 23.1, "PBE0-D3(BJ)": 35.5, "r²SCAN-D4": 15.8, "LC-ωPBE-D3(BJ)": 36.0, "ωB97M-V in C-PCM": 23.7}, "energy_without_thermal_terms_by_ωB97M-V_kJ_per_mol": -58.8, "centre": "Si2", "centre's_charge": 1.92, "centre's_neighbours": [{"atoms": "Si2–C5", "group": "CH(Si)(Si), which leaves", "length_ang": 1.896, "bond_order": 0.68, "charge": -1.3}, {"atoms": "Si2–F1", "group": "F", "length_ang": 1.705, "bond_order": 0.51, "charge": -0.6, "hydrogen_bonds_accepted": 1, "angle_from_the_leaving_atom": 99}, {"atoms": "Si2–F3", "group": "F", "length_ang": 1.683, "bond_order": 0.53, "charge": -0.63, "hydrogen_bonds_accepted": 0, "angle_from_the_leaving_atom": 101}, {"atoms": "Si2–F4", "group": "F", "length_ang": 1.708, "bond_order": 0.5, "charge": -0.6, "hydrogen_bonds_accepted": 1, "angle_from_the_leaving_atom": 99}, {"atoms": "Si2–F8", "group": "FH", "length_ang": 2.268, "bond_order": 0.2, "charge": -0.56, "hydrogen_bonds_accepted": 0, "angle_from_the_leaving_atom": 179}, {"atoms": "Si2–F9", "group": "F", "length_ang": 1.678, "bond_order": 0.54, "charge": -0.63, "hydrogen_bonds_accepted": 0, "angle_from_the_leaving_atom": 100}], "other_changing_bonds": [{"atoms": "F8–H23", "length_ang": 1.111, "bond_order": 0.44}, {"atoms": "O10–H23", "length_ang": 1.245, "bond_order": 0.39}]}, {"point": "intermediate 2", "what": "an adduct", "molecules": "Si₃CH₇F₅²⁻ + H₃O⁺ + 2 H₂O", "free_energy_at_25_C_kJ_per_mol": {"ωB97M-V": 15.7, "PBE0-D3(BJ)": 28.5, "r²SCAN-D4": 7.6, "LC-ωPBE-D3(BJ)": 28.6, "ωB97M-V in C-PCM": 23.4}, "energy_without_thermal_terms_by_ωB97M-V_kJ_per_mol": -80.0, "centre": "Si2", "centre's_charge": 1.91, "centre's_neighbours": [{"atoms": "Si2–C5", "group": "CH(Si)(Si), which leaves", "length_ang": 1.946, "bond_order": 0.64, "charge": -1.28}, {"atoms": "Si2–F1", "group": "F", "length_ang": 1.706, "bond_order": 0.5, "charge": -0.66, "hydrogen_bonds_accepted": 0, "angle_from_the_leaving_atom": 94}, {"atoms": "Si2–F3", "group": "F", "length_ang": 1.752, "bond_order": 0.47, "charge": -0.61, "hydrogen_bonds_accepted": 1, "angle_from_the_leaving_atom": 177}, {"atoms": "Si2–F4", "group": "F", "length_ang": 1.789, "bond_order": 0.42, "charge": -0.59, "hydrogen_bonds_accepted": 1, "angle_from_the_leaving_atom": 92}, {"atoms": "Si2–F8", "group": "F", "length_ang": 1.756, "bond_order": 0.45, "charge": -0.61, "hydrogen_bonds_accepted": 1, "angle_from_the_leaving_atom": 93}, {"atoms": "Si2–F9", "group": "F", "length_ang": 1.708, "bond_order": 0.5, "charge": -0.66, "hydrogen_bonds_accepted": 0, "angle_from_the_leaving_atom": 93}]}, {"point": "saddle 3", "what": "Between the two ends of its descents, Si2–C5 breaks, H21 moves from O12 to O10, H24 moves from O10 to O11 and H26 moves from O11 to C5.", "unstable_mode_per_cm": "906i", "that_mode_mostly_changes": ["C5–H26", "O11–H26"], "free_energy_at_25_C_kJ_per_mol": {"ωB97M-V": 102.0, "PBE0-D3(BJ)": 108.7, "r²SCAN-D4": 84.3, "LC-ωPBE-D3(BJ)": 116.2, "ωB97M-V in C-PCM": 106.7}, "energy_without_thermal_terms_by_ωB97M-V_kJ_per_mol": 22.7, "centre": "Si2", "centre's_charge": 2.01, "centre's_neighbours": [{"atoms": "Si2–C5", "group": "CH(Si)(Si), which leaves", "length_ang": 2.464, "bond_order": 0.24, "charge": -1.33}, {"atoms": "Si2–F1", "group": "F", "length_ang": 1.672, "bond_order": 0.54, "charge": -0.63, "hydrogen_bonds_accepted": 0, "angle_from_the_leaving_atom": 88}, {"atoms": "Si2–F3", "group": "F", "length_ang": 1.677, "bond_order": 0.53, "charge": -0.62, "hydrogen_bonds_accepted": 0, "angle_from_the_leaving_atom": 85}, {"atoms": "Si2–F4", "group": "F", "length_ang": 1.716, "bond_order": 0.49, "charge": -0.61, "hydrogen_bonds_accepted": 1, "angle_from_the_leaving_atom": 85}, {"atoms": "Si2–F8", "group": "F", "length_ang": 1.669, "bond_order": 0.55, "charge": -0.63, "hydrogen_bonds_accepted": 0, "angle_from_the_leaving_atom": 178}, {"atoms": "Si2–F9", "group": "F", "length_ang": 1.679, "bond_order": 0.53, "charge": -0.62, "hydrogen_bonds_accepted": 0, "angle_from_the_leaving_atom": 85}], "other_changing_bonds": [{"atoms": "C5–H26", "length_ang": 1.548, "bond_order": 0.3}, {"atoms": "O10–H24", "length_ang": 1.5, "bond_order": 0.21}, {"atoms": "O11–H24", "length_ang": 1.039, "bond_order": 0.63}, {"atoms": "O11–H26", "length_ang": 1.156, "bond_order": 0.49}]}, {"point": "the products' complex", "molecules": "SiH₂OF₅⁻ + Si₂CH₈ + 2 H₂O", "free_energy_at_25_C_kJ_per_mol": {"ωB97M-V": -109.4, "PBE0-D3(BJ)": -90.3, "r²SCAN-D4": -113.8, "LC-ωPBE-D3(BJ)": -95.0, "ωB97M-V in C-PCM": -106.6}, "energy_without_thermal_terms_by_ωB97M-V_kJ_per_mol": -198.6, "centre": "Si2", "centre's_charge": 2.01, "centre's_neighbours": [{"atoms": "Si2–C5", "group": "CH₂(Si)(Si), which leaves", "length_ang": 4.589, "bond_order": 0, "charge": -1.08}, {"atoms": "Si2–F1", "group": "F", "length_ang": 1.684, "bond_order": 0.52, "charge": -0.65, "hydrogen_bonds_accepted": 0}, {"atoms": "Si2–F3", "group": "F", "length_ang": 1.677, "bond_order": 0.54, "charge": -0.64, "hydrogen_bonds_accepted": 0}, {"atoms": "Si2–F4", "group": "F", "length_ang": 1.687, "bond_order": 0.52, "charge": -0.65, "hydrogen_bonds_accepted": 0}, {"atoms": "Si2–F8", "group": "F", "length_ang": 1.715, "bond_order": 0.48, "charge": -0.61, "hydrogen_bonds_accepted": 1}, {"atoms": "Si2–F9", "group": "F", "length_ang": 1.688, "bond_order": 0.52, "charge": -0.65, "hydrogen_bonds_accepted": 0}, {"atoms": "Si2–O12", "group": "OH₂", "length_ang": 1.914, "bond_order": 0.38, "charge": -0.7, "hydrogen_bonds_accepted": 0}]}], "barrier": {"at_25_C_kJ_per_mol": {"ωB97M-V": 103.0, "PBE0-D3(BJ)": 108.7, "r²SCAN-D4": 90.5, "LC-ωPBE-D3(BJ)": 116.2, "ωB97M-V in C-PCM": 108.1}, "range_over_the_methods_kJ_per_mol": 25.7, "that_range_as_percent_of_ωB97M-V's_barrier": 25, "by_ωB97M-V_it_runs": "from intermediate 1 to saddle 3", "its_parts_by_ωB97M-V_kJ_per_mol": {"energy_in_a_vacuum": 183.9, "the_continuum": -81.7, "zero_point_energy": -6.8, "thermal_enthalpy": -4.1, "minus_T_times_entropy": 11.7}, "the_same_rise_by_the_structures'_B3LYP-D4_kJ_per_mol": 119.3}, "rates": [{"celsius": 25, "barrier_by_ωB97M-V_kJ_per_mol": 103.0, "log10_of_the_rate_per_second_with_1_mol_per_L_of_etchant": {"ωB97M-V": -5.3, "PBE0-D3(BJ)": -6.2, "r²SCAN-D4": -3.1, "LC-ωPBE-D3(BJ)": -7.6, "ωB97M-V in C-PCM": -6.2}, "log10_of_the_dilute_rate_constant_from_the_separate_reactants_by_ωB97M-V_L_per_mol_s": -5.1}, {"celsius": 80, "barrier_by_ωB97M-V_kJ_per_mol": 115.6, "log10_of_the_rate_per_second_with_1_mol_per_L_of_etchant": {"ωB97M-V": -4.2, "PBE0-D3(BJ)": -5.2, "r²SCAN-D4": -1.6, "LC-ωPBE-D3(BJ)": -6.3, "ωB97M-V in C-PCM": -4.9}}], "net_reaction": {"about": "That bond's reaction with the neutral reagent, between separate molecules in the continuum with no explicit water, each at 1 mol/L but for water, which is pure. Against eight measured equilibria, ωB97M-V's net reactions are 28 kJ/mol (109%) too favourable for the four in which HF replaces a borate's OH, and 6 (47%) off on average for the rest. Against the NBS tables (Wagman et al., J. Phys. Chem. Ref. Data 11, Suppl. 2, 1982), ωB97M-V in SMD hydrates a lone HF 14 kJ/mol (43%) too weakly, and a water 4 kJ/mol (16%) too strongly, which by itself makes the side with HF too high.", "smiles": "F + F[Si](F)(F)C([SiH3])[SiH3] >> F[Si](F)(F)F + [SiH3]C[SiH3]", "free_energy_at_25_C_kJ_per_mol": {"ωB97M-V": -94.7, "PBE0-D3(BJ)": -88.4, "r²SCAN-D4": -102.7, "LC-ωPBE-D3(BJ)": -84.6, "CCSD(T)": -99.7, "ωB97M-V in C-PCM": -97.0}, "energy_without_thermal_terms_by_ωB97M-V_kJ_per_mol": -87.6}, "other_saddles_or_held_points": {"about": "These are the structures' own B3LYP-D4 energies, with no thermal terms, above the reactants' complex. None is on the paths above.", "list": [{"between": ["intermediate 1", "an adduct"], "is_a_saddle": true, "energy_kJ_per_mol": -15.5, "changing_bonds_ang": ["Si–O 2.96"]}, {"between": ["the products' complex", "an adduct"], "is_a_saddle": true, "energy_kJ_per_mol": 105.4, "changing_bonds_ang": ["Si–C 2.41", "C–H 1.54", "O–H 1.14"]}]}, "starts_in_the_search": 7625, "series": ["SiF₃ bound to a bridging C, in which what changes is the group that leaves", "SiF₃–CH(SiH₃)₂ with each etchant"], "structures_ang": {"the separate cluster": ["F -2.246 0.383 -1.869", "Si -1.217 0.992 -0.812", "F -0.746 2.385 -1.434", "F -2.096 1.377 0.466", "C 0.151 -0.126 -0.408", "Si 1.601 0.713 0.488", "Si -0.382 -1.702 0.511", "H 0.547 -0.469 -1.385", "H 2.512 -0.337 1.004", "H 1.081 1.512 1.625", "H 2.333 1.600 -0.446", "H 0.677 -2.722 0.339", "H -0.549 -1.396 1.952", "H -1.665 -2.212 -0.031"], "the reactants' complex": ["F 0.395 2.500 -2.710", "Si 0.163 2.086 -1.172", "F 1.436 2.712 -0.442", "F -1.114 2.950 -0.760", "C -0.027 0.281 -1.062", "Si -1.636 -0.356 -1.840", "Si 1.468 -0.687 -1.712", "F -2.082 0.601 2.128", "F -0.198 1.813 1.685", "O 2.075 0.491 2.058", "O 1.190 -2.163 1.836", "O -1.580 -1.927 1.403", "H -0.089 0.035 0.013", "H -1.591 -1.835 -1.912", "H -2.805 0.075 -1.039", "H -1.769 0.184 -3.216", "H 1.282 -2.122 -1.402", "H 1.576 -0.519 -3.183", "H 2.718 -0.198 -1.080", "H -1.165 1.199 1.914", "H 2.641 0.705 1.302", "H 1.248 1.012 1.910", "H 0.224 -2.081 1.677", "H 1.511 -1.236 1.903", "H -1.816 -1.011 1.684", "H -2.055 -2.507 2.016"], "saddle 1": ["F -2.678 -0.654 0.516", "Si -1.810 -0.116 -0.718", "F -2.237 1.376 -1.121", "F -2.562 -0.924 -1.917", "C -0.060 -0.619 -0.891", "Si 0.786 0.098 -2.421", "Si 0.197 -2.491 -0.803", "F -0.990 1.167 1.123", "F -2.705 2.397 2.203", "O 2.656 0.173 1.476", "O 0.238 -0.588 2.753", "O 1.276 2.505 0.636", "H 0.504 -0.212 -0.038", "H 0.029 -0.250 -3.648", "H 0.882 1.575 -2.317", "H 2.153 -0.471 -2.523", "H -0.638 -3.089 0.269", "H 1.626 -2.756 -0.511", "H -0.157 -3.130 -2.094", "H -1.983 1.877 1.744", "H 2.291 1.009 1.115", "H 1.886 -0.218 1.940", "H -0.280 0.028 2.184", "H -0.138 -1.464 2.580", "H 0.404 2.066 0.771", "H 1.308 2.711 -0.310"], "intermediate 1": ["F 2.402 -2.120 0.320", "Si 1.342 -1.439 1.373", "F 1.748 -1.420 2.968", "F 0.629 -2.972 1.616", "C -0.245 -0.660 0.766", "Si -1.179 0.194 2.150", "Si -1.352 -1.830 -0.192", "F 2.240 0.044 1.219", "F -0.020 3.059 -0.289", "O 1.969 1.816 -0.772", "O -1.465 1.611 -2.151", "O 0.920 0.392 -2.811", "H 0.014 0.162 0.078", "H -2.424 0.814 1.625", "H -0.356 1.261 2.774", "H -1.564 -0.774 3.210", "H -2.127 -2.734 0.695", "H -2.343 -1.035 -0.971", "H -0.586 -2.653 -1.163", "H 2.128 1.184 -0.034", "H 1.688 1.248 -1.541", "H 0.003 0.720 -2.635", "H -2.083 1.005 -1.713", "H -1.090 2.157 -1.428", "H 0.892 -0.558 -2.625", "H 0.861 2.529 -0.470"], "saddle 2": ["F -1.549 -0.496 -0.438", "Si -0.676 0.691 0.420", "F 0.167 2.108 0.756", "F 0.730 0.105 -0.352", "C -0.514 -0.221 2.075", "Si -0.040 0.895 3.495", "Si 0.565 -1.744 1.998", "F -0.898 1.753 -1.571", "F -2.121 1.503 0.686", "O -0.069 0.660 -3.487", "O -1.070 -1.720 -2.816", "O 2.406 0.353 -2.486", "H -1.525 -0.595 2.326", "H 1.365 1.369 3.389", "H -0.925 2.085 3.600", "H -0.145 0.167 4.793", "H 0.427 -2.545 3.248", "H 0.204 -2.642 0.872", "H 2.007 -1.402 1.873", "H -1.293 -1.379 -1.923", "H -0.437 -0.264 -3.394", "H 0.904 0.569 -3.293", "H -0.512 1.247 -2.482", "H 1.961 0.319 -1.613", "H 2.958 1.150 -2.461", "H -1.919 -1.966 -3.215"], "intermediate 2": ["F 0.479 -2.588 -1.185", "Si -0.319 -1.109 -0.896", "F -1.576 -2.008 -0.070", "F -1.267 0.350 -0.480", "C 1.060 -0.044 -1.761", "Si 0.516 1.658 -2.280", "Si 2.667 0.032 -0.825", "F 0.456 -0.986 0.674", "F -1.241 -1.264 -2.325", "O 0.423 0.754 2.684", "O -2.806 -1.494 2.212", "O -1.995 0.893 1.873", "H 1.305 -0.564 -2.707", "H 1.528 2.287 -3.186", "H -0.762 1.672 -3.040", "H 0.377 2.598 -1.134", "H 3.171 -1.299 -0.393", "H 2.594 0.903 0.379", "H 3.752 0.618 -1.671", "H -2.375 -0.033 2.138", "H 0.611 0.133 1.940", "H -1.067 0.947 2.313", "H 0.956 1.544 2.503", "H -2.379 -1.957 2.950", "H -1.767 0.763 0.893", "H -2.339 -1.804 1.395"], "saddle 3": ["F -3.180 -0.781 0.564", "Si -2.302 -0.358 -0.795", "F -2.752 1.249 -0.624", "F -1.256 0.111 -2.072", "C -0.422 0.225 0.687", "Si -1.089 1.597 1.715", "Si 0.051 -1.400 1.411", "F -3.537 -0.732 -1.853", "F -1.609 -1.886 -0.851", "O 3.038 0.374 -1.409", "O 2.089 1.214 0.790", "O 1.120 -1.184 -2.496", "H -0.122 0.450 -0.340", "H -2.480 1.432 2.215", "H -0.271 1.751 2.961", "H -1.011 2.909 1.016", "H -1.069 -2.254 1.886", "H 0.890 -2.209 0.486", "H 0.890 -1.191 2.635", "H 2.612 0.855 1.529", "H 2.331 -0.185 -1.836", "H 1.088 -1.982 -1.945", "H 3.210 1.098 -2.031", "H 2.516 0.884 -0.098", "H 0.245 -0.761 -2.360", "H 1.020 0.773 0.814"], "the products' complex": ["F -2.264 1.215 -2.250", "Si -1.286 2.259 -1.360", "F -2.571 3.181 -0.803", "F -1.072 3.246 -2.711", "C 1.539 -0.328 1.167", "Si 0.571 0.314 2.633", "Si 1.845 -2.172 1.119", "F -1.413 1.199 -0.016", "F -0.127 3.148 -0.514", "O -1.950 -1.440 -0.088", "O -0.076 -1.377 -2.045", "O 0.178 1.203 -1.995", "H 0.995 -0.044 0.253", "H -0.771 -0.319 2.706", "H 1.285 -0.005 3.900", "H 0.399 1.788 2.571", "H 2.647 -2.603 2.295", "H 0.561 -2.922 1.147", "H 2.585 -2.565 -0.108", "H -0.457 -1.688 -2.881", "H -1.622 -1.843 0.731", "H 1.015 1.389 -1.540", "H -1.825 -0.473 0.035", "H -0.772 -1.542 -1.357", "H 0.070 0.190 -2.029", "H 2.516 0.188 1.139"]}, "run_times": ["search by a learned potential (OrbMol-v2) plus a model of solvation (26 atoms): 733 s on 32 vCPUs (Intel Xeon).", "convergence of saddles, with the descents to their ends, by B3LYP-D4 in C-PCM water, in PySCF, 5 runs (26 atoms): 532 to 850 s each on 8 vCPUs (AMD EPYC, Intel Xeon).", "relaxation of the lowest candidates by B3LYP-D4 in C-PCM water, in PySCF, 5 runs (26 atoms): 77 to 570 s each on 8 vCPUs (AMD EPYC, Intel Xeon).", "vibrations by B3LYP-D4 in C-PCM water, in PySCF, 8 runs (14 to 26 atoms): 126 to 1,063 s each on 16 vCPUs (AMD EPYC).", "def2-TZVPD single points in PySCF, in four functionals in SMD water, and in ωB97M-V also in C-PCM and a vacuum, 13 runs (2 to 26 atoms): 11 to 1,302 s each on 4 vCPUs (AMD EPYC, Intel Xeon).", "search by a learned potential (OrbMol-v2) plus a model of solvation, 3 runs (11 to 14 atoms): 22 to 333 s each on 16 vCPUs (AMD EPYC).", "relaxation of the lowest candidates by B3LYP-D4 in C-PCM water, in PySCF, 5 runs (2 to 14 atoms): 12 to 105 s each on 4 vCPUs (AMD EPYC, Intel Xeon).", "vibrations by B3LYP-D4 in C-PCM water, in PySCF, 4 runs (2 to 12 atoms): 7 to 189 s each on 4 vCPUs (AMD EPYC).", "search by a learned potential (OrbMol-v2) plus a model of solvation, 2 runs (2 to 5 atoms): 11 to 22 s each on 4 vCPUs (AMD EPYC, Intel Xeon)."]}